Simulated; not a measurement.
{"formula": "La6Bi3SbTe2", "space_group": "C2/m", "property": "relaxed structure and formation energy", "method": {"name": "r²SCAN+rVV10", "program": "dft"}, "notes": ["A learned potential took the relaxation's first steps, and DFT finished it. No distortion of lower symmetry was looked for, except any that an order of spins or orbitals brings, so the crystal may be unstable against one.", "The values with spin–orbit coupling rest on a further run, with no atom moved. All the others leave it out.", "The hull is built from a list of measured and predicted phases of these elements, in the same method. Most of those were relaxed by a learned potential and then loosely by DFT, which in a few left the potential's cell as it was.", "Without spin–orbit coupling, which lowers free atoms of Tl, Pb, Bi and Po, the cohesive energy is too high.", "The states at the Fermi level are averaged over about 0.1 eV.", "A label such as La1 counts that element's sites, in the structure's order.", "Our list of phases has no other structure of this formula, so none was compared."], "structure": {"cell": {"a": 20.192, "b": 4.637, "c": 9.272, "beta": 103.13}, "sites": [["La", "4i", 0.1648, 0, 0.58], ["La", "4i", 0.1655, 0, 0.085], ["La", "4i", 0.4991, 0, 0.7455], ["Bi", "2a", 0, 0, 0], ["Bi", "4i", 0.3321, 0, 0.6671], ["Sb", "2c", 0, 0, 0.5], ["Te", "4i", 0.3329, 0, 0.1658]], "relaxed_in": "r²SCAN+rVV10", "before_relaxation": {"source": "a calculated one from the Alexandria database", "space_group": "C2/m", "cell": {"a": 20.276, "b": 4.659, "c": 9.293, "beta": 103.15}, "sites": [["La", "4i", 0.1645, 0, 0.5808], ["La", "4i", 0.1657, 0, 0.0843], ["La", "4i", 0.4994, 0, 0.7452], ["Bi", "2a", 0, 0, 0], ["Bi", "4i", 0.3321, 0, 0.667], ["Sb", "2c", 0, 0, 0.5], ["Te", "4i", 0.3329, 0, 0.1658]]}}, "values": {"formation_energy_eV_per_atom": -1.546, "energy_above_hull_meV_per_atom": 6, "cohesive_energy_eV_per_atom": 4.95, "band_gap_eV": 0.0, "states_at_fermi_level_per_eV_per_atom": 0.38, "unenhanced_sommerfeld_coefficient_mJ_per_K2_per_mol_of_atoms": 0.9, "density_g_per_cm3": 7.22, "volume_Å3_per_atom": 35.23, "magnetic_order": "none", "formation_energy_with_spin_orbit_eV_per_atom": -1.537, "band_gap_with_spin_orbit_eV": 0.0, "states_at_fermi_level_with_spin_orbit_per_eV_per_atom": 0.39, "dimensions_of_bonding": 3, "is_polar": false, "nearest_neighbours_Å": {"La–Sb": 3.24, "La–Bi": 3.25, "La–Te": 3.29}, "neighbours": {"La1": "1 Sb at 3.24 Å, 3 Bi (2 at 3.27 and 1 at 3.29 Å) and 2 Te at 3.30 Å", "La2": "3 Bi (1 at 3.25 and 2 at 3.26 Å) and 3 Te at 3.29 Å", "La3": "2 Sb at 3.25 Å, 3 Bi (1 at 3.29 and 2 at 3.31 Å) and 1 Te at 3.30 Å", "Bi1 and Bi2": "6 La at 3.25 to 3.31 Å [octahedron]", "Sb": "6 La (2 at 3.24 and 4 at 3.25 Å) [octahedron]", "Te": "6 La (3 at 3.29 and 3 at 3.30 Å) [TeLa₆ octahedron]"}, "lowest_mixture_of_other_formulas": [{"formula": "La4Bi3Te", "space_group": "I4/mmm", "share_of_atoms": 0.667, "formation_energy_eV_per_atom": -1.465, "structure_is_from": "Alexandria"}, {"formula": "La2SbTe", "space_group": "R-3m", "share_of_atoms": 0.333, "formation_energy_eV_per_atom": -1.725, "structure_is_by_analogy": true}], "energy_above_that_mixture_meV_per_atom": 6}, "notes_on_the_results": {"notes": ["Through its 2 Te, La1 shares an edge with 1 La, and corners with 8 La (La–Te–La 89 to 179°). Through its 3 Te, La2 shares edges with 3 La, and corners with 9 La (La–Te–La 90 to 179°). Through its 1 Te, La3 shares corners with 5 La (La–Te–La 89 to 179°). That count leaves out Bi and Sb.", "The formation energy is relative to double hcp La, rhombohedral Bi, rhombohedral Sb and trigonal Te.", "No lower state came from starting with parallel spins."], "on_the_method": {"known_error": "On compounds with a large volume per atom in our tests, it missed measured formation enthalpies by 0.06 eV per atom and volumes by 1.7% on average. Its competing phases and elements may have used any of our builds. Put on one zero, their energies agreed within 0.13 meV per atom in nine of ten, but about one magnetic run in fifty ended in another state."}}, "run_times": {"relaxation_and_ground_state": ["The learned potential PET-MAD, first guess at the structure, which DFT may not use (12 atoms): 14 s on 4 vCPUs (AMD EPYC).", "r²SCAN+rVV10 single point (12 atoms, 24 k-points, spin-polarised): 27 s on 4 vCPUs (AMD EPYC).", "r²SCAN+rVV10 single point, 3 runs (12 atoms, 96 k-points, light settings): from 9 s to 13 s (spin-polarised) on 16 vCPUs (AMD EPYC), summing to 34 s.", "r²SCAN+rVV10 relaxation, 2 runs (12 atoms): 21 s (96 k-points, 5 steps) and 29 s (240 k-points, 4 steps) on 16 vCPUs (AMD EPYC).", "r²SCAN+rVV10 single point with band energies (12 atoms, 120 k-points, bands at 182 k-points): 42 s on 16 vCPUs (AMD EPYC).", "r²SCAN+rVV10 single point with density of states (12 atoms, 64 k-points, 512-point k-mesh for the density of states): 24 s on 16 vCPUs (AMD EPYC).", "r²SCAN+rVV10+SOC single point with density of states (12 atoms, 64 k-points, 512-point k-mesh for the density of states): 2.1 min on 16 vCPUs (AMD EPYC).", "Together these used 77 vCPU-minutes."]}}